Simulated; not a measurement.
{"formula": "YAl2Si2", "space_group": "P-3m1", "property": "phonon-limited electrical resistivity", "method": {"name": "Harmonic phonons and their coupling to the electrons by linear response in r²SCAN, without spin–orbit coupling, and then the Boltzmann equation, whose result our own script scales to the converged plasma energy", "program": "dft", "known_error": "In our tests it gave 0.35 to 1.6 times the measured resistivities of 37 compounds, and typically 0.85 times."}, "notes": ["The mesh of phonons stands for a supercell 13 Å wide. The electrons' smearing of 0.4 eV, with which the phonons were calculated, can hide a weak charge-density wave. For the sums over the Fermi surface, the phonons and their coupling were interpolated onto a much denser mesh.", "The resistivity that is given without an axis is the inverse of the conductivity's mean over directions, the mean free path is a mean too, and the plasma energy a root mean square.", "In our tests on 20 superconductors, λ in r²SCAN was typically 1.5 times the value inferred from experiment."], "caution": "Some of these results are doubtful; see the notes after them.", "values": {"resistivity_300K_microohm_cm": 15, "resistivity_by_axis_300K_microohm_cm": {"a": 10, "c": 110}, "resistivity_rise_300K_percent_per_K": 0.39, "resistivity_77K_microohm_cm": 1.9, "resistivity_of_8nm_wire_along_best_of_three_axes_300K_microohm_cm": 20, "current_weighted_mean_free_path_300K_nm": 12, "drude_lifetime_300K_fs": 15, "electronic_thermal_conductivity_by_wiedemann_franz_300K_W_per_m_K": 49, "plasma_energy_eV": 4.7, "plasma_energy_by_axis_eV": {"a": 5.7, "c": 1.6}, "root_mean_square_fermi_speed_1e6_m_per_s": 0.75, "states_of_both_spins_at_fermi_level_per_eV_per_atom": 0.31, "electron_phonon_coupling_lambda": 0.28, "transport_electron_phonon_coupling": 0.31, "phonon_energy_below_which_half_of_the_transport_coupling_lies_meV": 21, "phonon_energy_below_which_half_of_the_resistivity_at_77K_lies_meV": 15}, "structure": {"cell": {"a": 4.179, "c": 6.619}, "sites": [["Y", "1a", 0, 0, 0], ["Al", "2d", "1/3", "2/3", 0.3578], ["Si", "2d", "1/3", "2/3", 0.7384]], "relaxed_in": "r²SCAN", "starting_structure": "a measured one from the Crystallography Open Database"}, "ground_state": {"method": "r²SCAN", "program": "dft", "energy_above_hull_meV_per_atom": 0, "magnetic_order": "none"}, "notes_on_the_results": {"notes": ["In μΩ cm, the resistivity is 1207 times the transport coupling, λ_tr, over the square of the plasma energy in eV, times 0.91 for how fully 300 K excites the phonons, and times 0.99 for the rest: the current favours the states that scatter least, and the bands change within kT of the Fermi level. The rise with temperature and the value at 77 K are by Ziman's formula, which at 77 K lay 10 to 80% above the full Boltzmann equation in our tests.", "The wire is a square one along a, the best of three directions at right angles, whose walls scatter every electron diffusely. Wires in other directions may differ: in our two tests on cubic metals, they gave up to 7% more in NiAl, and about twice as much in ReO₃.", "The mean free path isn't scaled to the converged plasma energy, and its convergence with the mesh for the Fermi surface wasn't checked. With an eighth of the points on the mesh for the Fermi surface, the resistivity comes out 2% lower, and the wire's differs by 1%. The full mesh's density of states is within 3% of the converged one. The phonons' own mesh wasn't refined. At q = (0.5, 0, 0) and q = (0.5, 0, 0.5) in the reciprocal axes of the cell that is given, where a distortion would double the primitive cell, the phonons are merely interpolated, so an instability there could be missed."]}, "run_times": {"this_property": ["r²SCAN single point, 2 runs (5 atoms): 4 s (144 k-points) and 11 s (1,125 k-points) on 4 vCPUs (Intel Xeon).", "r²SCAN relaxation (5 atoms, 450 k-points, 2 steps): 7 s on 4 vCPUs (Intel Xeon).", "r²SCAN DFPT electron–phonon coupling with its ground state, Boltzmann resistivity and Eliashberg equations (5 atoms, 486 k-points, 18-point q-mesh, 9,216-point fine k- and q-mesh): 16 min on 16 vCPUs (Intel Xeon).", "Together these used 4.2 vCPU-hours."]}}